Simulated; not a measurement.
{"formula": "CdZnO2", "space_group": "Cm", "property": "spin–orbit splittings at the band edges", "method": {"name": "r²SCAN with spin–orbit coupling", "program": "dft", "known_error": "In our tests on 11 semiconductors with no atom heavier than tellurium, r²SCAN's split-off energies were typically 5% under the measured ones (in Carrier and Wei, arXiv:cond-mat/0403409), while its gaps are usually too narrow, and its spin splittings have had only one test against measurement (Sakano et al., arXiv:1205.3005)."}, "notes": ["The bands, and so the gap, were made self-consistent with spin–orbit coupling, with no atom moved.", "Coordinates of k are in the reciprocal axes of the conventional cell.", "The remaining notes are on the crystal's structure and ground state.", "The gap of an oxide of Zn, Cd, In or tetravalent Sn in r²SCAN is often half the real one."], "caution": "Some of these results are doubtful; see the notes after them.", "structure": {"cell": {"a": 12.06, "b": 3.093, "c": 6.164, "beta": 118.42}, "sites": [["Cd", "2a", 0, 0, 0], ["Cd", "2a", 0.2427, 0, 0.4945], ["Zn", "2a", 0.4822, 0, 0.4827], ["Zn", "2a", 0.7556, 0, 1.0006], ["O", "2a", 0.3278, 0, 0.8971], ["O", "2a", 0.5751, 0, 0.8389], ["O", "2a", 0.5895, 0, 0.3316], ["O", "2a", 0.8548, 0, 0.3721]], "relaxed_in": "r²SCAN", "starting_structure": "a calculated one from the Alexandria database"}, "values": {"r²SCAN_gap_without_the_coupling_eV": 0.29, "r²SCAN_gap_with_the_coupling_eV": 0.29, "valence_top_at": "near k = (0.92, 0, −0.46)", "conduction_bottom_at": "Γ", "valence_spin_splitting_meV": 5, "valence_spin_splitting_coefficient_α_eV_Å": 0.07, "conduction_spin_splitting_meV": 0, "conduction_spin_splitting_coefficient_α_eV_Å": "under 0.05"}, "ground_state": {"method": "r²SCAN", "program": "dft", "energy_above_hull_meV_per_atom": 95, "magnetic_order": "none"}, "notes_on_the_results": {"notes": ["r²SCAN's gap with the coupling, 0.29 eV, is well under HSE06's with spin–orbit coupling, 1.26, which can make the spin splittings many times too large.", "Without the coupling, neither edge is a threefold level that lies clear of the other bands, so no split-off energy is given.", "Spins at the valence edge: the band's two branches lie 5.2 meV apart. The edge lies 0.050 Å⁻¹ from the zone-boundary point k = (1, 0, −0.5), where time reversal makes them meet, and under 1 meV higher than the band there. Near that point they part by 2αk, with a linear coefficient α of 0.07 eV Å roughly across [1 0 3] and next to nothing along it. The spins mix Rashba's pattern with Dresselhaus's. Their component along any one axis makes up at most 58% of their squared length, with each direction of k weighted by its splitting squared. Rashba's pattern makes up 83% of the spins' squared length, with the same weights.", "Spins at the conduction edge: the band's two branches lie within 1 meV of each other. Near Γ they have no splitting that is linear in k, or one with a coefficient under 0.05 eV Å. The fit gives about 0.022, which is too small to be resolved here.", "The remaining notes are on the crystal's structure and ground state.", "Another structure of this formula, one from Alexandria in space group Pna2_1, lies 54 meV per atom below the crystal."]}, "run_times": {"this_property": ["r²SCAN+SOC single point with band energies (8 atoms, 144 k-points, with a search for the band edges over many further k-points): 18 s on 16 vCPUs (AMD EPYC)."]}}